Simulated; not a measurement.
{"formula": "CeNiB4", "space_group": "I4/mmm", "property": "plasma frequency and Fermi velocity", "method": {"name": "r²SCAN", "program": "The DFT code and BoltzTraP2 26.3.1", "known_error": "In our tests on 28 metals, its plasma frequencies missed the measured ones by 13% in the median and were mostly too high, most of all in the magnets Fe and FeSn, at 1.7 and 2.6 times the measured."}, "notes": ["BoltzTraP2 interpolated the bands from 1470 irreducible k-points. The sums over the Fermi surface are at 300 K, without spin–orbit coupling. The plasma frequency is Drude's, unscreened. All electrons are taken to have one mean free path λ, which isn't calculated. Correlations that make electrons heavier are left out.", "Where Ce's 4f states lie at the Fermi level, their correlation can make the real velocity and plasma frequency far lower.", "The remaining notes are on the crystal's structure and ground state.", "r²SCAN leaves the 4f electron of trivalent Ce at the Fermi level, which can make an insulator a metal. A partly filled 4f shell has several states in r²SCAN, and a calculation can end in one that is up to 0.1 eV per atom above the lowest."], "structure": {"cell": {"a": 7.599, "c": 8.573}, "sites": [["Ce", "4d", 0, 0.5, 0.25], ["Ce", "4e", 0, 0, 0.2984], ["Ni", "8i", 0.2268, 0, 0], ["B", "16l", 0.2248, 0.3884, 0], ["B", "16m", 0.2338, 0.2338, 0.1525]], "relaxed_in": "r²SCAN", "starting_structure": "a calculated one from the Materials Project"}, "values": {"plasma_frequency_eV": 2.04, "rms_fermi_velocity_1e5_m_per_s": 1.5, "resistivity_times_mean_free_path_1e-16_ohm_m2": 19.2, "lowest_plasma_frequency_eV": 1.98, "highest_plasma_frequency_eV": 2.17, "resistivity_times_mean_free_path_along_best_axis_1e-16_ohm_m2": 17.6, "resistivity_times_mean_free_path_along_worst_axis_1e-16_ohm_m2": 20.1}, "ground_state": {"method": "r²SCAN", "program": "dft", "energy_above_hull_meV_per_atom": 0, "magnetic_order": "none"}, "notes_on_the_results": {"notes": ["The plasma frequency is 1.98 eV in the ab plane and 2.17 along c, with a root mean square of 2.04. On their own k-mesh, these sums have 0.73 states per eV and atom at the Fermi level.", "The resistivity times λ is 20.1 × 10⁻¹⁶ Ω m² in the ab plane and 17.6 along c, with a harmonic mean of 19.2."]}, "run_times": {"this_property": ["r²SCAN single point with band energies, 10 runs (24 atoms, 192 k-points): from 19 s (bands at 40 k-points) to 91 s (bands at 735 k-points) on 16 vCPUs (AMD EPYC), summing to 7.2 min.", "BoltzTraP2, band interpolation and Boltzmann transport, 5 runs (24 atoms, 12 bands): from 4 s (94 irreducible k-points) to 19 s (1,470 irreducible k-points) on 4 vCPUs, summing to 40 s.", "Together these used 2.0 vCPU-hours."]}}